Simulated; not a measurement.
{"formula": "YScMg14", "space_group": "P4/mmm", "property": "electric field gradients and quadrupole couplings", "method": {"name": "r²SCAN", "program": "dft", "known_error": "In our tests on 74 crystals, 83 quadrupole couplings of various elements lay typically 10% from the measured ones, and within 25% four times in five, though small ones can be far off."}, "notes": ["The gradients are for atoms at rest. Vzz is the tensor's principal value of largest size. A coupling is the size of eQVzz/h, for the isotope's tabulated quadrupole moment Q (Stone, IAEA, INDC(NDS)-0833, 2021). A site's number counts its element's sites in the structure's order."], "caution": "Some of these results are doubtful; see the notes after them.", "values": {"sites": {"Y": {"Vzz_1e21_V_per_m2": 0.65, "asymmetry": 0.0}, "Sc": {"Vzz_1e21_V_per_m2": -0.19, "asymmetry": 0.0, "Vzz_axis": "along c", "isotope": "45Sc", "quadrupole_coupling_size_MHz": 1.01, "highest_NQR_line_MHz": 0.216}, "Mg1": {"Vzz_1e21_V_per_m2": -0.63, "asymmetry": 0.0, "isotope": "25Mg", "quadrupole_coupling_size_MHz": 3.03, "highest_NQR_line_MHz": 0.91}, "Mg2": {"Vzz_1e21_V_per_m2": -0.34, "asymmetry": 0.0, "isotope": "25Mg", "quadrupole_coupling_size_MHz": 1.64, "highest_NQR_line_MHz": 0.491}, "Mg3": {"Vzz_1e21_V_per_m2": 0.9, "asymmetry": 0.32, "isotope": "25Mg", "quadrupole_coupling_size_MHz": 4.32, "highest_NQR_line_MHz": 1.27}, "Mg4": {"Vzz_1e21_V_per_m2": 0.94, "asymmetry": 0.27, "isotope": "25Mg", "quadrupole_coupling_size_MHz": 4.53, "highest_NQR_line_MHz": 1.34}, "Mg5": {"Vzz_1e21_V_per_m2": -0.29, "asymmetry": 0.08, "isotope": "25Mg", "quadrupole_coupling_size_MHz": 1.38, "highest_NQR_line_MHz": 0.415}}}, "structure": {"cell": {"a": 6.895, "c": 7.803}, "sites": [["Y", "1a", 0, 0, 0], ["Sc", "1c", 0.5, 0.5, 0], ["Mg", "1b", 0, 0, 0.5], ["Mg", "1d", 0.5, 0.5, 0.5], ["Mg", "2e", 0, 0.5, 0.5], ["Mg", "2f", 0, 0.5, 0], ["Mg", "8r", 0.2544, 0.2544, 0.2592]], "relaxed_in": "r²SCAN", "starting_structure": "a calculated one from the Alexandria database"}, "ground_state": {"method": "r²SCAN", "program": "dft", "energy_above_hull_meV_per_atom": 16, "magnetic_order": "none"}, "notes_on_the_results": {"notes": ["At Sc, a coarser mesh of k-points changes the gradient by 10%.", "At Y, Mg1, Mg2, Mg3, Mg4 and Mg5, a coarser mesh of k-points may change the gradient by up to a quarter, or by 0.04 × 10²¹ V/m² where it is small."]}, "run_times": {"this_property": ["r²SCAN single point with electric field gradients (16 atoms, 490 k-points): 11 s on 16 vCPUs (AMD EPYC).", "r²SCAN single point with electric field gradients (16 atoms, 250 k-points): 26 s on 4 vCPUs (AMD EPYC).", "Together these used 4.7 vCPU-minutes."]}}